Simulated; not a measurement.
{"series": "Binding of C₄H₄O₄²⁻, to give M(III) with 1 × succinate, at a net charge of +1", "what_changes": "the element M", "about": "These values are gathered from the members' own records, and the series may have further members that aren't given here. A pair of members is compared in the methods that have both. The methods disagree on it if two put it in opposite orders, each by more than any stated margin, and it's otherwise too close to tell if one is within that margin. Signs are counted likewise. A percentage is null where the mean size is within the margin. Agreement between methods doesn't show that they're right.", "quantities": [{"quantity": "log₁₀ K of binding, with 12 outer waters", "methods_and_checks": ["Single points in def2-TZVPD and SMD water, with any CCSD(T) in a local approximation (DLPNO) and near its basis limit, on B3LYP-D4's structures and vibrations of the lowest forms that a learned potential proposed, at 25 °C. Any CCSD(T) has ωB97M-V's outer waters. All methods share their arrangements, which scatter by about 6 kJ/mol a solute, so small differences between members may be chance. Against 553 binding constants that were measured, or follow from measured constants, ωB97M-V's values with 12 outer waters were 2.5 powers of ten off on average (50% of their mean size), with a mean error of +1.8. The other methods' average misses were: PBE0-D3(BJ) 3.3, r²SCAN-D4 2.9, CCSD(T) 2.5 (on 131). Between like-charged cases that differ only in the ion or the ligand, the 2741 changes were off by 67% of their measured mean size, and 92% of the 1754 of a power of ten or more had the right sign. Within one oxidation state, the 2708 changes were off by 67% of their measured mean size, and 92% of the 1736 of a power of ten or more had the right sign. The check of ωB97M-V, whose marks were 2 powers of ten, 50% and 85%, was missed."], "members": [{"member": "Al", "note": "[Al(H₂O)₆]³⁺ + C₄H₄O₄²⁻ ⇌ [Al(C₄H₄O₄)(H₂O)₅]⁺ + H₂O.", "ωB97M-V": 6.2, "PBE0-D3(BJ)": 6.8, "r²SCAN-D4": 5.9, "CCSD(T)": 5.6}, {"member": "Fe", "note": "[Fe(H₂O)₆]³⁺ + C₄H₄O₄²⁻ ⇌ [Fe(C₄H₅O₄)(OH)(H₂O)₄]⁺ + H₂O.", "ωB97M-V": 5.4, "PBE0-D3(BJ)": 6.5, "r²SCAN-D4": 6.0}, {"member": "Ga", "note": "[Ga(H₂O)₆]³⁺ + C₄H₄O₄²⁻ ⇌ [Ga(C₄H₄O₄)(H₂O)₅]⁺ + H₂O.", "ωB97M-V": 7.5, "PBE0-D3(BJ)": 9.0, "r²SCAN-D4": 7.9}, {"member": "Ru", "note": "[Ru(H₂O)₆]³⁺ + C₄H₄O₄²⁻ ⇌ [Ru(C₄H₅O₄)(OH)(H₂O)₄]⁺ + H₂O.", "ωB97M-V": 6.5, "PBE0-D3(BJ)": 8.0, "r²SCAN-D4": 8.1}, {"member": "In", "note": "[In(H₂O)₆]³⁺ + C₄H₄O₄²⁻ ⇌ [In(C₄H₄O₄)(H₂O)₅]⁺ + H₂O.", "ωB97M-V": 8.3, "PBE0-D3(BJ)": 10.1, "r²SCAN-D4": 9.0}, {"member": "Ce", "note": "[Ce(H₂O)₈]³⁺ + C₄H₄O₄²⁻ ⇌ [Ce(C₄H₄O₄)(H₂O)₈]⁺.", "ωB97M-V": 5.8, "PBE0-D3(BJ)": 5.2, "r²SCAN-D4": 5.7}], "agreement": {"margin": 0.5, "all methods": {"on_each_member's_sign": {"agree": 6, "disagree": 0}, "on_each_pair's_order": {"agree": 10, "disagree": 0, "too_close_to_tell": 5}}, "PBE0-D3(BJ) against ωB97M-V": {"on_each_member's_sign": {"agree": 6, "disagree": 0}, "on_each_pair's_order": {"agree": 11, "disagree": 0, "too_close_to_tell": 4}, "mean_difference": 0.983, "mean_absolute_difference_as_percent_of_the_mean_size": 17.9, "mean_absolute_difference_in_changes_between_members_as_percent_of_their_mean_size": 75.9}, "r²SCAN-D4 against ωB97M-V": {"on_each_member's_sign": {"agree": 6, "disagree": 0}, "on_each_pair's_order": {"agree": 10, "disagree": 0, "too_close_to_tell": 5}, "mean_difference": 0.483, "mean_absolute_difference_as_percent_of_the_mean_size": 9.3, "mean_absolute_difference_in_changes_between_members_as_percent_of_their_mean_size": 60.8}}}, {"quantity": "log₁₀ K of binding, with no outer waters", "methods_and_checks": ["Single points in def2-TZVPD and SMD water, with any CCSD(T) in a local approximation (DLPNO) and near its basis limit, on B3LYP-D4's structures and vibrations of the lowest forms that a learned potential proposed, at 25 °C. Each species' form was chosen by ωB97M-V, allowing for outer waters, and so needn't be its lowest without them, or in another method. Against 553 binding constants that were measured, or follow from measured constants, ωB97M-V's values with no outer waters were 9.3 powers of ten off on average (185% of their mean size), with a mean error of +9.3. The other methods' average misses were: PBE0-D3(BJ) 10.0, r²SCAN-D4 10.1, LC-ωPBE-D3(BJ) 10.4, CCSD(T) 9.1 (on 188). Between like-charged cases that differ only in the ion or the ligand, the 2741 changes were off by 121% of their measured mean size, and 93% of the 1754 of a power of ten or more had the right sign. Within one oxidation state, the 2708 changes were off by 120% of their measured mean size, and 93% of the 1736 of a power of ten or more had the right sign. The check of ωB97M-V, whose marks were 2 powers of ten, 50% and 85%, was missed."], "members": [{"member": "Al", "note": "[Al(H₂O)₆]³⁺ + C₄H₄O₄²⁻ ⇌ [Al(C₄H₄O₄)(H₂O)₅]⁺ + H₂O.", "ωB97M-V": 21.5, "PBE0-D3(BJ)": 22.5, "r²SCAN-D4": 22.9, "LC-ωPBE-D3(BJ)": 21.3, "CCSD(T)": 20.9}, {"member": "Fe", "note": "[Fe(H₂O)₆]³⁺ + C₄H₄O₄²⁻ ⇌ [Fe(C₄H₅O₄)(OH)(H₂O)₄]⁺ + H₂O.", "ωB97M-V": 27.3, "PBE0-D3(BJ)": 28.1, "r²SCAN-D4": 30.2, "LC-ωPBE-D3(BJ)": 27.6}, {"member": "Ga", "note": "[Ga(H₂O)₆]³⁺ + C₄H₄O₄²⁻ ⇌ [Ga(C₄H₄O₄)(H₂O)₅]⁺ + H₂O.", "ωB97M-V": 22.2, "PBE0-D3(BJ)": 23.3, "r²SCAN-D4": 24.0, "LC-ωPBE-D3(BJ)": 22.0}, {"member": "Ru", "note": "[Ru(H₂O)₆]³⁺ + C₄H₄O₄²⁻ ⇌ [Ru(C₄H₅O₄)(OH)(H₂O)₄]⁺ + H₂O.", "ωB97M-V": 26.8, "PBE0-D3(BJ)": 28.5, "r²SCAN-D4": 30.1, "LC-ωPBE-D3(BJ)": 26.2}, {"member": "In", "note": "[In(H₂O)₆]³⁺ + C₄H₄O₄²⁻ ⇌ [In(C₄H₅O₄)(OH)(H₂O)₄]⁺ + H₂O.", "ωB97M-V": 19.4, "PBE0-D3(BJ)": 20.4, "r²SCAN-D4": 21.6, "LC-ωPBE-D3(BJ)": 18.8}, {"member": "Ce", "note": "[Ce(H₂O)₈]³⁺ + C₄H₄O₄²⁻ ⇌ [Ce(C₄H₄O₄)(H₂O)₈]⁺.", "ωB97M-V": 14.3, "PBE0-D3(BJ)": 14.0, "r²SCAN-D4": 16.4, "LC-ωPBE-D3(BJ)": 12.5}], "agreement": {"margin": 0.5, "all methods": {"on_each_member's_sign": {"agree": 6, "disagree": 0}, "on_each_pair's_order": {"agree": 14, "disagree": 0, "too_close_to_tell": 1}}, "PBE0-D3(BJ) against ωB97M-V": {"on_each_member's_sign": {"agree": 6, "disagree": 0}, "on_each_pair's_order": {"agree": 14, "disagree": 0, "too_close_to_tell": 1}, "mean_difference": 0.883, "mean_absolute_difference_as_percent_of_the_mean_size": 4.5, "mean_absolute_difference_in_changes_between_members_as_percent_of_their_mean_size": 12.4}, "r²SCAN-D4 against ωB97M-V": {"on_each_member's_sign": {"agree": 6, "disagree": 0}, "on_each_pair's_order": {"agree": 14, "disagree": 0, "too_close_to_tell": 1}, "mean_difference": 2.28, "mean_absolute_difference_as_percent_of_the_mean_size": 10.4, "mean_absolute_difference_in_changes_between_members_as_percent_of_their_mean_size": 14.7}, "LC-ωPBE-D3(BJ) against ωB97M-V": {"on_each_member's_sign": {"agree": 6, "disagree": 0}, "on_each_pair's_order": {"agree": 14, "disagree": 0, "too_close_to_tell": 1}, "mean_difference": -0.517, "mean_absolute_difference_as_percent_of_the_mean_size": 2.8, "mean_absolute_difference_in_changes_between_members_as_percent_of_their_mean_size": 13.8}}}, {"quantity": "the product's shortest bond from the centre to that ligand, in Å", "methods_and_checks": ["B3LYP-D4 in C-PCM water, with no outer waters. Each species' form was chosen by ωB97M-V, allowing for outer waters, and so needn't be its lowest without them, or in another method."], "members": [{"member": "Al", "note": "In [Al(C₄H₄O₄)(H₂O)₅]⁺.", "B3LYP-D4": 1.837}, {"member": "Fe", "note": "In [Fe(C₄H₅O₄)(OH)(H₂O)₄]⁺.", "B3LYP-D4": 1.965}, {"member": "Ga", "note": "In [Ga(C₄H₄O₄)(H₂O)₅]⁺.", "B3LYP-D4": 1.936}, {"member": "Ru", "note": "In [Ru(C₄H₅O₄)(OH)(H₂O)₄]⁺.", "B3LYP-D4": 2.048}, {"member": "In", "note": "In [In(C₄H₅O₄)(OH)(H₂O)₄]⁺.", "B3LYP-D4": 2.169}, {"member": "Ce", "note": "In [Ce(C₄H₄O₄)(H₂O)₈]⁺.", "B3LYP-D4": 2.431}]}]}